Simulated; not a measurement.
{"formula": "Cu2HgIn2S5", "space_group": "Cm", "property": "point defect", "of": {"defect": "S vacancy", "site": ["S", "2a", 0.4997, 0, 0.7936]}, "method": {"name": "r²SCAN supercell at one k-point, searched from several starting structures in PBEsol, corrected for its size, and set against HSE06's band edges", "program": "VASP 6.6.1, with our DFT code for the band edges and the permittivity, and pydefect 0.10.1 for the correction", "known_error": "Seven anion vacancies' levels were 0.6 eV from measured ones on average; formation energies were 0.5 eV off for Schottky and Frenkel pairs, nearly all in halides, and a like calculation of neutral oxygen vacancies was 0.8 eV off; those tests had no host whose gap r²SCAN closes."}, "notes": ["The remaining notes are on the crystal's structure and ground state.", "r²SCAN puts Cu's and Ag's filled d levels too high, so such a compound's gap is typically 0.6 to 1.1 eV too narrow, and can close."], "caution": "Some of these results are doubtful; see the notes after them.", "structure": {"cell": {"a": 20.693, "b": 3.966, "c": 5.594, "beta": 105.4}, "sites": [["Cu", "2a", 0, 0, 0], ["Cu", "2a", 0.1904, 0, 0.1943], ["Hg", "2a", 0.4031, 0, 0.4162], ["In", "2a", 0.5949, 0, 0.6054], ["In", "2a", 0.7924, 0, 0.8068], ["S", "2a", 0.0946, 0, 0.3321], ["S", "2a", 0.2857, 0, 0.526], ["S", "2a", 0.4997, 0, 0.7936], ["S", "2a", 0.6939, 0, 0.9818], ["S", "2a", 0.9012, 0, 0.1216]], "relaxed_in": "r²SCAN", "starting_structure": "a calculated one, made by putting other elements into a structure from the Materials Project or the Crystallography Open Database and relaxing it with the learned potential PET-OMat"}, "values": {"host_band_gap_eV": 0.74, "stable_charges": [0], "transition_levels": [], "formation_energy_with_fermi_level_at_valence_band_top_eV": {"+2": 1.34, "0": 1.13, "-1": 2.24}, "formation_energy_with_fermi_level_in_mid_gap_eV": 1.13, "growth_for_these_energies": {"favours_the_defect": "most", "chemical_potentials_from_elements_at_0_K_eV": {"S": -0.48}, "in_equilibrium_with": ["the phases into which the crystal would decompose, in its place", "elemental Hg", "solid HgS from the Materials Project"]}, "opposite_growth": {"chemical_potentials_from_elements_at_0_K_eV": {"S": -0.19}, "in_equilibrium_with": ["the phases into which the crystal would decompose, in its place", "solid HgS from the Materials Project", "solid CuInS₂ from the Materials Project", "solid HgIn₂S₄ from the Materials Project", "solid Cu₂InS₃ from Alexandria"], "adds_to_formation_energy_eV": 0.29}}, "ground_state": {"method": "r²SCAN", "program": "our DFT code", "energy_above_hull_meV_per_atom": 13, "magnetic_order": "none"}, "notes_on_the_results": {"notes": ["Charges from +2 to −2 were calculated, in a supercell of 50 atoms whose images lie 9.7 Å apart. There, at one mean-value k-point, away from Γ, VASP relaxed 15 defect structures with PBEsol, and then, with r²SCAN, the best at each charge that the defect held. A relaxation stops, often at its first step in the second functional, once it is predicted to gain under 4 meV more in the first or 8 meV in the second, and that gain is counted. One that runs out of steps may have up to 50 meV left. The size correction (after Kumagai and Oba) uses a static permittivity of 13.9 to 15.8 by axis, from our DFT code's perturbation theory with r²SCAN. That functional gives this crystal next to no gap, so the permittivity is a rough one, from a coarse k-mesh that avoids the points of high symmetry. Of three sites it is on the one that is lowest at a charge of +2, by 0.52 and 0.67 eV in PBEsol. Its other charges were started only there, and on another site its levels may differ. Of the five sites that S has, only three were calculated.", "Aligned by the mean electrostatic potential, HSE06's valence-band top lies 0.61 eV below r²SCAN's, and its conduction-band bottom 0.13 eV above r²SCAN's, whose gap is 0.00 eV with the supercell's settings. Since its bands meet or nearly do, r²SCAN's edges needn't be the same states as HSE06's, so whatever rests on them is rough. Spin–orbit coupling is left out, and may narrow that gap by up to a few tenths of an eV. Unless it is said below, a deep level stays put while those edges move, so its depth changes by that edge's shift.", "The defect is neutral at every Fermi level, with no level in the gap. No positive state was found to be stable in the gap (though the crossing (+2/0) lies only 0.10 eV inside the valence band). No negative state was found to be stable in the gap (though the crossing (0/−1) lies only 0.36 eV inside the conduction band).", "At a charge of 0, its 2 nearest Cu (at first 2.29 Å away) move about 0.55 Å outwards, its nearest In (at first 2.47 Å away) moves about 0.25 Å inwards, and its nearest Hg (at first 2.49 Å away) moves about 0.9 Å inwards.", "At a charge of +2 it or the atoms near it can rearrange, but the best such structure that was found misses being stable by 0.21 eV where it comes nearest: its 2 nearest Cu (at first 2.29 Å away) move about 0.6 Å outwards, its nearest In (at first 2.47 Å away) moves about 0.7 Å outwards, and its nearest Hg (at first 2.49 Å away) moves about 0.65 Å outwards.", "These energies put the crystal 13 meV per atom above its competing phases of other formulas, which is within the functional's error, so it is taken as level with them, which narrows the chemical potentials' range or fixes them.", "With the Fermi level at the valence-band top, the formation energy is 3.69 eV at a charge of −2. By these runs that charge is never stable, and in a larger cell the defect may not keep it."]}, "run_times": {"this_property": ["Our DFT code, r²SCAN single point (10 atoms, 40 k-points): 10 s on 4 vCPUs (AMD EPYC).", "Our DFT code, HSE06 single point with band energies, 2 runs (10 atoms, 100 k-points): 4.4 min (bands at 1 k-point) and 7.2 min (bands at 5 k-points) on 16 vCPUs (AMD EPYC).", "Our DFT code, HSE06 single point (10 atoms, 100 k-points): 3.1 min on 16 vCPUs (AMD EPYC).", "Our DFT code, r²SCAN single point with band energies (10 atoms, 100 k-points, bands at 4 k-points): 22 s on 4 vCPUs (AMD EPYC).", "Our DFT code, r²SCAN DFPT permittivity and Born charges with their ground state (10 atoms, 48 k-points): 2.5 min on 16 vCPUs (AMD EPYC).", "Our DFT code, r²SCAN DFPT Γ-point phonons with their ground state (10 atoms, 48 k-points): 17 min on 16 vCPUs (AMD EPYC).", "pydefect, finite-size charge corrections, 16 runs: 2 s each on 4 vCPUs, summing to 32 s.", "Its runs, timed or not, include those on the perfect crystal, and any on an element, but not those behind its hull of competing phases."]}}